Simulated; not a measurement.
{"formula": "Na2TlRhO4", "space_group": "P2/m", "property": "band gap", "method": {"name": "HSE06, without phonons or spin–orbit coupling, but for the values that name the coupling", "program": "dft", "known_error": "In our tests on 13 compounds of Ru, Rh or Os without moments, to which it gave under 2.3 eV, HSE06's gap was always wider than the measured one, by 0.35 eV on average."}, "notes": ["The change that spin–orbit coupling makes to the gap is from HSE06 made self-consistent with it.", "Coordinates of k are in the reciprocal axes of the conventional cell."], "structure": {"cell": {"a": 5.619, "b": 3.229, "c": 5.681, "beta": 109.8}, "sites": [["Na", "1a", 0, 0, 0], ["Na", "1f", 0, 0.5, 0.5], ["Tl", "1e", 0.5, 0.5, 0], ["Rh", "1g", 0.5, 0, 0.5], ["O", "2m", 0.2818, 0, 0.7305], ["O", "2n", 0.2963, 0.5, 0.2902]], "relaxed_in": "r²SCAN", "starting_structure": "a calculated one from the Alexandria database"}, "values": {"band_gap_eV": 2.09, "gap_type": "indirect", "valence_top_at": "zone-boundary point k = (0.5, 0, −0.5)", "conduction_bottom_at": "Γ", "least_direct_gap_eV": 2.23, "least_direct_gap_at": "Γ", "band_gap_with_spin_orbit_eV": 2.09, "least_direct_gap_with_spin_orbit_eV": 2.23}, "ground_state": {"method": "r²SCAN", "program": "dft", "energy_above_hull_meV_per_atom": 27, "band_gap_eV": 1.06, "band_gap_with_spin_orbit_eV": 1.06, "magnetic_order": "none"}, "run_times": {"this_property": ["HSE06 single point with band energies, 2 runs (8 atoms): 9 s (45 k-points, bands at 1 k-point) and 15 s (150 k-points, bands at 6 k-points) on 16 vCPUs (Intel Xeon).", "HSE06+SOC single point with band energies (8 atoms, 45 k-points, bands at 1 k-point): 50 s on 16 vCPUs (Intel Xeon).", "Together these used 20 vCPU-minutes."]}}